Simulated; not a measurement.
{"material": "amorphous SiO₂/largely crystalline HfO₂ with an oxide layer of 75% Lu and 25% Al", "family": "dipole layers between amorphous silica and largely crystalline hafnia", "design": {"dopant": "Al", "codopant": "Lu", "share": 75}, "added_cations_1e14_per_cm2": {"Al": 1.81, "Lu": 5.44}, "method": "Learned potentials made this structure. NEP89 quenched the two films, and PET-MAD relaxed them, and then, with every mass set to 25 u, melted the middle of the stack at 5000 K, held it at 3200 K for 4.5 ps, cooled it to 1400 K in 9 ps and then to 100 K, and relaxed it. r²SCAN at 500 eV (PAW, Γ point, dipole correction) then relaxed it for up to 12 steps, towards 0.12 eV/Å. Atoms tagged 0 stayed where the potentials put them, and those tagged 2 moved as one body. The undoped stacks' and crystalline oxides' values were calculated beforehand in the DFT code, with the same PAW files. A threshold shift is the vacuum step of a blank, which is the same stack with a layer of HfO₂, less this stack's.", "check_against_measurements": "This method missed its check: for six elements, differences between mean shifts were 0.32 V off, where 0.25 was allowed and predicting no change gives 0.44. That supports a large change's direction, and not its size. The other quantities are unchecked. Measured with Al alone, in other stacks: +40 mV for each 10¹⁴/cm² (Suarez-Segovia et al., IEEE Electron Device Letters), and +0.12 V for 0.56 nm of its oxide (Zheng et al., IEEE Transactions on Electron Devices, 2022). No measured shift was compared for Lu.", "limits": "There is no silicon channel, gate metal or fixed charge, and the layer was put at the interface by hand. The potentials have no explicit long-range electrostatics. PET-MAD's energies favour large dipoles more than r²SCAN's do, so it probably exaggerates differences between layers. The slab's free faces can set its gap. The melt's height is fixed by an assumed volume for each oxide, which the added thickness mostly repeats.", "note": "This is one small glass. Its step scatters from glass to glass by 0.6 to 1.2 V, depending on the layer, so only the mean of many is a prediction. A state's shares are as the DFT code divides it among the atoms, and another division would give other shares.", "zero_of_the_shifts": "The blank only adds HfO₂ to HfO₂, which should shift nothing, yet its vacuum step lies 0.26 ± 0.05 V from that of the stack with no layer, for an unknown cause. So the zero of these shifts is unsure by about that much, and those from the blank were mostly more negative than the measured ones. This layer's mean shift is negative from the blank and positive from the stack with no layer, so the calculation doesn't show which way it moves a threshold.", "threshold_shift_of_all_cells_V": {"mean": -0.116, "standard_error": 0.075, "cells": 128, "mean_from_the_stack_with_no_layer": 0.149}, "r2SCAN": {"vacuum_step_hafnia_less_silica_eV": -2.057, "slab_gap_eV": 4.064, "highest_filled_state_shares": {"O": 0.92, "Si": 0.01, "Hf": 0.01, "Lu": 0.05, "Al": 0.01}, "lowest_empty_state_shares": {"O": 0.39, "Si": 0.0, "Hf": 0.61, "Lu": 0.0, "Al": 0.0}, "threshold_shift_V": 0.058, "largest_force_left_eV_per_angstrom": 0.102, "dopants": {"Al": {"effective_coordination_number": 3.9, "oxygen_bond_angstrom": 1.777, "share_of_its_oxygens_on_Si": 0.38, "share_of_its_oxygens_on_Hf": 0.38}, "Lu": {"effective_coordination_number": 4.68, "oxygen_bond_angstrom": 2.195, "share_of_its_oxygens_on_Si": 0.45, "share_of_its_oxygens_on_Hf": 0.4}}, "Si_O_Si_bridges": 39, "oxygens_on_one_Si": 18, "O_O_bonds": 0}, "HSE06_on_that_structure": {"vacuum_step_hafnia_less_silica_eV": -2.232, "slab_gap_eV": 5.123}, "structure_from_the_learned_potentials": {"cell_angstrom": [10.5, 10.5, 29.0], "elements": "O O O O Si O O Si O O O Si O O Si O O Si O O O O O O O O O O Si O Si O Si O O Si O Si O O O O Si O Si O O Si O O Si Si Si O O Si O O O O O Si Si O Si Si O Si Si Si O O O O O O O O O O O Hf Hf O Hf Hf O O O O O O O O O O O O O Hf O Hf O Hf O O O Hf O O O O Hf O O O O O Hf O Hf O Hf Hf Hf Hf Hf Hf Hf Hf O O O Hf Hf O O Hf O O O Hf O Hf O Lu Lu O O O O Al O O Lu O O Lu O Al Lu Lu O O", "tags": "10111101010011110011001101001001100010001001010101010111000000010100100111211111222121211122212122222212121112221111221211211111212212222222111211111111111111111111", "positions_angstrom": [[0.955, 2.082, 9.745], [8.316, 8.392, 5.501], [1.989, 8.464, 18.174], [9.166, 9.009, 15.065], [7.392, 2.125, 15.034], [0.328, 2.867, 12.015], [6.318, 6.711, 5.322], [4.276, 3.581, 10.442], [1.421, 1.264, 5.576], [4.569, 2.107, 9.762], [6.534, 1.057, 6.001], [5.37, 5.598, 6.014], [4.18, 9.916, 10.299], [4.257, 4.827, 9.42], [1.63, 3.385, 15.153], [9.144, 1.122, 10.794], [9.181, 1.003, 5.643], [1.27, 0.757, 8.873], [0.681, 10.151, 13.837], [7.657, 3.061, 16.351], [0.269, 9.429, 5.777], [5.67, 9.144, 5.809], [4.805, 5.534, 14.431], [3.654, 7.42, 9.357], [2.613, 5.385, 7.617], [2.853, 3.961, 16.154], [7.86, 4.992, 8.179], [8.038, 2.604, 7.359], [2.112, 7.025, 17.382], [3.978, 0.631, 5.777], [2.709, 4.539, 6.233], [9.096, 6.16, 10.106], [4.224, 8.304, 10.644], [3.137, 3.019, 6.53], [5.168, 0.045, 8.075], [8.206, 8.943, 8.401], [1.212, 9.967, 9.797], [0.126, 0.5, 6.16], [1.202, 4.577, 5.641], [2.591, 0.856, 7.946], [6.034, 1.238, 15.183], [9.595, 8.329, 7.823], [6.825, 8.054, 6.084], [5.663, 7.914, 11.281], [2.78, 1.459, 6.446], [2.822, 3.511, 11.165], [8.992, 4.563, 5.839], [10.255, 5.547, 16.249], [10.44, 6.802, 5.849], [5.367, 3.943, 11.577], [10.389, 5.257, 6.322], [7.954, 0.031, 10.959], [3.793, 6.082, 8.458], [6.545, 0.58, 10.408], [9.311, 3.585, 9.896], [1.943, 2.614, 12.166], [3.939, 5.173, 5.345], [8.042, 10.459, 7.836], [7.034, 8.044, 7.713], [0.086, 0.824, 7.772], [4.993, 6.322, 7.415], [9.786, 8.22, 6.207], [7.77, 4.099, 6.829], [8.208, 9.132, 10.009], [9.235, 4.966, 9.048], [5.098, 0.57, 9.62], [6.305, 4.276, 6.171], [5.329, 0.082, 6.452], [10.123, 2.42, 10.608], [7.97, 1.132, 6.724], [10.423, 5.112, 7.956], [3.171, 8.116, 11.888], [1.844, 3.528, 19.744], [9.672, 0.044, 20.066], [5.625, 7.014, 23.623], [10.19, 6.98, 19.9], [1.616, 10.475, 19.628], [4.473, 1.749, 18.043], [3.263, 0.054, 16.217], [1.166, 1.884, 15.477], [8.388, 1.762, 21.861], [1.668, 8.759, 23.25], [4.254, 0.01, 22.15], [10.117, 8.278, 12.211], [9.502, 3.512, 22.15], [5.712, 5.514, 19.296], [5.666, 5.257, 21.667], [7.406, 2.02, 18.885], [9.776, 3.463, 19.944], [7.446, 4.726, 19.058], [8.067, 7.008, 23.676], [2.816, 0.01, 23.674], [3.139, 5.26, 21.862], [6.192, 8.248, 15.226], [0.375, 7.012, 23.622], [7.07, 6.355, 12.9], [5.625, 3.51, 23.625], [0.418, 8.758, 21.665], [2.816, 3.51, 23.678], [1.667, 5.26, 23.25], [8.067, 0.009, 23.674], [6.92, 8.759, 23.251], [6.838, 10.265, 19.792], [1.668, 1.758, 23.25], [4.759, 9.316, 17.782], [0.416, 5.26, 21.663], [8.059, 9.851, 12.42], [0.34, 8.874, 19.444], [2.156, 5.793, 18.488], [3.139, 1.761, 21.861], [8.39, 8.759, 21.861], [8.387, 5.261, 21.86], [6.152, 4.674, 13.2], [0.715, 6.826, 16.559], [6.645, 7.258, 18.558], [0.476, 4.528, 15.177], [8.066, 3.511, 23.677], [5.666, 1.752, 21.668], [5.593, 8.671, 19.463], [0.415, 1.751, 21.666], [3.276, 3.415, 18.275], [4.315, 0.009, 20.02], [6.918, 1.758, 23.252], [8.288, 0.184, 18.49], [3.125, 0.033, 18.202], [0.539, 5.13, 19.57], [0.616, 1.778, 19.495], [8.512, 3.484, 18.032], [4.253, 3.511, 22.154], [5.657, 1.591, 19.638], [2.816, 7.009, 23.675], [5.667, 8.758, 21.667], [4.662, 3.534, 19.913], [9.504, 0.011, 22.148], [6.919, 5.26, 23.252], [3.139, 8.76, 21.86], [0.376, 3.512, 23.619], [4.254, 7.012, 22.151], [5.626, 0.011, 23.623], [0.375, 0.01, 23.622], [8.716, 1.254, 14.768], [5.327, 9.987, 15.836], [7.223, 10.024, 16.984], [9.504, 7.01, 22.148], [8.773, 6.016, 15.998], [8.27, 7.407, 11.472], [7.961, 7.969, 16.413], [4.504, 7.037, 20.056], [2.319, 1.036, 12.167], [10.238, 4.664, 17.682], [2.009, 1.816, 18.0], [9.532, 9.403, 13.435], [4.29, 9.659, 14.05], [9.76, 1.594, 17.871], [2.6, 0.544, 14.277], [4.755, 4.865, 17.6], [7.195, 3.201, 13.83], [1.454, 9.382, 11.73], [2.368, 3.144, 13.694], [4.066, 5.365, 16.018], [10.14, 0.344, 15.839], [5.092, 7.782, 13.44], [3.327, 6.904, 16.352], [9.642, 9.211, 17.847]]}, "structure_after_r2SCAN": {"cell_angstrom": [10.5, 10.5, 29.0], "elements": "O O O O Si O O Si O O O Si O O Si O O Si O O O O O O O O O O Si O Si O Si O O Si O Si O O O O Si O Si O O Si O O Si Si Si O O Si O O O O O Si Si O Si Si O Si Si Si O O O O O O O O O O O Hf Hf O Hf Hf O O O O O O O O O O O O O Hf O Hf O Hf O O O Hf O O O O Hf O O O O O Hf O Hf O Hf Hf Hf Hf Hf Hf Hf Hf O O O Hf Hf O O Hf O O O Hf O Hf O Lu Lu O O O O Al O O Lu O O Lu O Al Lu Lu O O", "tags": "10111101010011110011001101001001100010001001010101010111000000010100100111211111222121211122212122222212121112221111221211211111212212222222111211111111111111111111", "positions_angstrom": [[0.951, 2.074, 9.749], [8.316, 8.392, 5.501], [1.861, 8.303, 18.14], [9.095, 8.894, 15.02], [7.268, 2.002, 15.064], [0.297, 2.822, 12.016], [6.318, 6.711, 5.322], [4.247, 3.566, 10.438], [1.421, 1.264, 5.576], [4.558, 2.105, 9.745], [6.534, 1.057, 6.001], [5.37, 5.598, 6.014], [4.191, 9.913, 10.306], [4.238, 4.834, 9.442], [1.547, 3.265, 15.12], [9.141, 1.093, 10.761], [9.181, 1.003, 5.643], [1.27, 0.757, 8.873], [0.619, 10.052, 13.801], [7.46, 3.005, 16.347], [0.269, 9.429, 5.777], [5.67, 9.144, 5.809], [4.76, 5.364, 14.441], [3.662, 7.438, 9.326], [2.613, 5.385, 7.617], [2.749, 3.828, 16.145], [7.86, 4.992, 8.179], [8.038, 2.604, 7.359], [2.002, 6.868, 17.344], [3.978, 0.631, 5.777], [2.709, 4.539, 6.233], [9.093, 6.164, 10.098], [4.224, 8.303, 10.617], [3.137, 3.019, 6.53], [5.168, 0.045, 8.075], [8.206, 8.943, 8.401], [1.203, 9.945, 9.768], [0.126, 0.5, 6.16], [1.202, 4.577, 5.641], [2.591, 0.856, 7.946], [5.92, 1.098, 15.223], [9.595, 8.329, 7.823], [6.825, 8.054, 6.084], [5.656, 7.889, 11.267], [2.78, 1.459, 6.446], [2.797, 3.466, 11.165], [8.992, 4.563, 5.839], [10.15, 5.4, 16.201], [10.44, 6.802, 5.849], [5.326, 3.906, 11.59], [10.389, 5.257, 6.322], [7.939, 0.02, 10.954], [3.793, 6.082, 8.458], [6.539, 0.589, 10.405], [9.308, 3.584, 9.897], [1.909, 2.547, 12.138], [3.939, 5.173, 5.345], [8.042, 10.459, 7.836], [7.034, 8.044, 7.713], [0.086, 0.824, 7.772], [4.993, 6.322, 7.415], [9.786, 8.22, 6.207], [7.77, 4.099, 6.829], [8.177, 9.12, 10.009], [9.235, 4.966, 9.048], [5.096, 0.573, 9.615], [6.305, 4.276, 6.171], [5.329, 0.082, 6.452], [10.105, 2.402, 10.596], [7.97, 1.132, 6.724], [10.423, 5.112, 7.956], [3.149, 8.065, 11.836], [1.716, 3.385, 19.714], [9.533, -0.121, 20.032], [5.505, 6.86, 23.59], [10.067, 6.832, 19.862], [1.477, 10.32, 19.598], [4.347, 1.591, 18.011], [3.12, -0.111, 16.2], [1.09, 1.768, 15.445], [8.268, 1.608, 21.827], [1.548, 8.605, 23.216], [4.134, -0.144, 22.116], [10.037, 8.214, 12.159], [9.382, 3.358, 22.116], [5.595, 5.358, 19.284], [5.546, 5.103, 21.634], [7.275, 1.87, 18.849], [9.652, 3.314, 19.913], [7.334, 4.584, 19.051], [7.947, 6.854, 23.642], [2.695, -0.144, 23.64], [3.019, 5.106, 21.828], [6.071, 8.1, 15.207], [0.254, 6.858, 23.588], [6.995, 6.265, 12.903], [5.505, 3.356, 23.591], [0.298, 8.604, 21.631], [2.696, 3.356, 23.644], [1.547, 5.106, 23.216], [7.947, -0.145, 23.64], [6.8, 8.605, 23.217], [6.717, 10.119, 19.765], [1.548, 1.604, 23.216], [4.612, 9.14, 17.765], [0.296, 5.106, 21.63], [8.032, 9.863, 12.425], [0.214, 8.724, 19.399], [2.024, 5.64, 18.453], [3.018, 1.607, 21.827], [8.27, 8.605, 21.827], [8.267, 5.107, 21.826], [6.133, 4.558, 13.219], [0.614, 6.676, 16.508], [6.544, 7.1, 18.543], [0.376, 4.388, 15.131], [7.946, 3.357, 23.643], [5.546, 1.598, 21.634], [5.491, 8.514, 19.422], [0.295, 1.597, 21.632], [3.157, 3.261, 18.25], [4.187, -0.142, 19.991], [6.798, 1.604, 23.218], [8.158, 0.044, 18.457], [2.992, -0.131, 18.182], [0.412, 4.982, 19.528], [0.491, 1.636, 19.462], [8.378, 3.342, 18.009], [4.133, 3.357, 22.12], [5.528, 1.433, 19.601], [2.696, 6.855, 23.641], [5.546, 8.604, 21.633], [4.536, 3.379, 19.888], [9.384, -0.143, 22.115], [6.799, 5.106, 23.218], [3.018, 8.606, 21.826], [0.255, 3.358, 23.586], [4.134, 6.858, 22.117], [5.506, -0.143, 23.589], [0.255, -0.144, 23.588], [8.616, 1.139, 14.923], [5.202, 9.829, 15.831], [7.069, 9.83, 17.0], [9.384, 6.856, 22.114], [8.679, 5.885, 15.907], [8.151, 7.35, 11.448], [7.87, 7.839, 16.336], [4.389, 6.891, 20.024], [2.266, 0.965, 12.133], [10.101, 4.531, 17.638], [1.88, 1.664, 17.983], [9.479, 9.319, 13.403], [4.202, 9.534, 14.034], [9.634, 1.467, 17.844], [2.539, 0.461, 14.242], [4.649, 4.715, 17.59], [7.11, 3.007, 13.796], [1.388, 9.302, 11.685], [2.321, 3.047, 13.683], [3.979, 5.216, 16.007], [10.106, 0.191, 15.864], [5.001, 7.653, 13.403], [3.23, 6.751, 16.329], [9.554, 9.098, 17.786]]}, "run_times": ["melt and quench of 2 cells with the learned potential PET-MAD, 64 runs (164 atoms): 2,341 to 5,345 s each on 4 vCPUs (AMD EPYC, Intel Xeon).", "r²SCAN relaxation, 128 runs (164 atoms): 129 to 1,800 s each on 16 vCPUs (AMD EPYC, Intel Xeon).", "HSE06 single point, 4 runs (164 atoms): 453 to 1,175 s each on 16 vCPUs (AMD EPYC, Intel Xeon)."]}